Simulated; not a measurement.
{"formula": "Pt2AgB", "space_group": "Cmcm", "property": "plasma frequency and Fermi velocity", "method": {"name": "r²SCAN", "program": "The DFT code and BoltzTraP2 26.3.1", "known_error": "In our tests on 28 metals, its plasma frequencies missed the measured ones by 13% in the median and were mostly too high, most of all in the magnets Fe and FeSn, at 1.7 and 2.6 times the measured."}, "notes": ["BoltzTraP2 interpolated the bands from 318 irreducible k-points. The sums over the Fermi surface are at 300 K, without spin–orbit coupling. The plasma frequency is Drude's, unscreened. All electrons are taken to have one mean free path λ, which isn't calculated. Correlations that make electrons heavier are left out."], "values": {"plasma_frequency_eV": 5.53, "rms_fermi_velocity_1e5_m_per_s": 8.78, "resistivity_times_mean_free_path_1e-16_ohm_m2": 14.8, "lowest_plasma_frequency_eV": 3.84, "highest_plasma_frequency_eV": 6.5, "resistivity_times_mean_free_path_along_best_axis_1e-16_ohm_m2": 10.6, "resistivity_times_mean_free_path_along_worst_axis_1e-16_ohm_m2": 28.1}, "structure": {"cell": {"a": 2.881, "b": 13.761, "c": 5.592}, "sites": [["Pt", "8f", 0, 0.1574, 0.0015], ["Ag", "4c", 0, 0.5037, 0.25], ["B", "4c", 0, 0.2824, 0.25]], "relaxed_in": "r²SCAN", "starting_structure": "a calculated one from the Alexandria database"}, "ground_state": {"method": "r²SCAN", "program": "dft", "energy_above_hull_meV_per_atom": 0, "magnetic_order": "none"}, "notes_on_the_results": {"notes": ["The plasma frequency is 6.50 eV along a, 5.89 along b and 3.84 along c, with a root mean square of 5.53. On their own k-mesh, these sums have 0.21 states per eV and atom at the Fermi level.", "The resistivity times λ is 10.6 × 10⁻¹⁶ Ω m² along a, 13.7 along b and 28.1 along c, with a harmonic mean of 14.8."]}, "run_times": {"this_property": ["r²SCAN single point with band energies (8 atoms, 400 k-points, bands at 136 k-points): 18 s on 4 vCPUs (AMD EPYC).", "r²SCAN single point with band energies, 2 runs (8 atoms, 400 k-points): 10 s (bands at 318 k-points) and 10 s (bands at 320 k-points) on 16 vCPUs (AMD EPYC).", "BoltzTraP2, band interpolation and Boltzmann transport, 2 runs (8 atoms, 6 bands): 12 s (318 irreducible k-points) and 15 s (136 irreducible k-points) on 4 vCPUs (AMD EPYC).", "Together these used 8.3 vCPU-minutes."]}}